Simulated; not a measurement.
{"formula": "FeNi", "space_group": "P-6m2", "property": "plasma frequency and Fermi velocity", "method": {"name": "r²SCAN", "program": "The DFT code and BoltzTraP2 26.3.1", "known_error": "In our tests on 28 metals, its plasma frequencies missed the measured ones by 13% in the median and were mostly too high, most of all in the magnets Fe and FeSn, at 1.7 and 2.6 times the measured."}, "notes": ["BoltzTraP2 interpolated the bands from 1596 irreducible k-points. The sums over the Fermi surface are at 300 K, without spin–orbit coupling. The plasma frequency is Drude's, unscreened. All electrons are taken to have one mean free path λ, which isn't calculated. Correlations that make electrons heavier are left out.", "These are the figures of the magnetic order that is given, and can change much with that order.", "The remaining notes are on the crystal's structure and ground state.", "r²SCAN puts the magnetic metals Cr, Fe and Co too low in energy beside many of their compounds, so one that has been made can seem unstable, most of all where that element is among its competing phases.", "r²SCAN can give a metal moments that are too large, or that the real one lacks, and can choose the wrong order."], "caution": "The crystal's structure or ground state is in some doubt; see the notes after the results.", "structure": {"cell": {"a": 2.496, "c": 4.124}, "sites": [["Fe", "1a", 0, 0, 0], ["Ni", "1d", "1/3", "2/3", 0.5]], "relaxed_in": "r²SCAN", "starting_structure": "a calculated one from the Alexandria database"}, "values": {"plasma_frequency_eV": 6.48, "rms_fermi_velocity_1e5_m_per_s": 5.37, "resistivity_times_mean_free_path_1e-16_ohm_m2": 7.62, "lowest_plasma_frequency_eV": 5.72, "highest_plasma_frequency_eV": 6.83, "resistivity_times_mean_free_path_along_best_axis_1e-16_ohm_m2": 6.68, "resistivity_times_mean_free_path_along_worst_axis_1e-16_ohm_m2": 10.6, "spin_polarisation_of_current_percent": 51}, "ground_state": {"method": "r²SCAN", "program": "dft", "energy_above_hull_meV_per_atom": 122, "magnetic_order": "ferromagnetic"}, "notes_on_the_results": {"notes": ["The plasma frequency is 6.83 eV in the ab plane and 5.72 along c, with a root mean square of 6.48.", "The resistivity times λ is 6.68 × 10⁻¹⁶ Ω m² in the ab plane and 10.6 along c, with a harmonic mean of 7.62.", "The mean plasma frequency is 5.63 eV for the majority spin and 3.21 eV for the minority spin, which add in squares. In these sums the two spins have 0.14 and 0.49 states per eV and atom, with root-mean-square velocities of 9.98 and 3.01 × 10⁵ m/s. With one relaxation time, the current's spin polarisation is 51%, in favour of the majority spin.", "The remaining notes are on the crystal's structure and ground state.", "The crystal lies 122 meV per atom above another structure of this formula, a measured one (COD 9010017) in space group P4/mmm."]}, "run_times": {"this_property": ["r²SCAN single point with band energies, 6 runs (2 atoms, 10,816 k-points, spin-polarised): from 34 s (bands at 320 k-points) to 65 s (bands at 798 k-points) on 4 vCPUs (Intel Xeon), summing to 5.1 min.", "BoltzTraP2, band interpolation and Boltzmann transport, 3 runs (2 atoms, 6 bands): from 12 s (630 irreducible k-points) to 40 s (1,596 irreducible k-points) on 4 vCPUs (AMD EPYC), summing to 68 s.", "Together these used 25 vCPU-minutes."]}}